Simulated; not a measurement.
{"formula": "Mn3FeS4", "space_group": "P-43m", "property": "lattice thermal conductivity", "of": {"temperature_K": 300}, "method": {"name": "harmonic phonons by finite displacements in r²SCAN", "program": "Our DFT code for the forces and phonopy 4.13 for the interpolation, with our own scripts for the force constants and sums", "known_error": "In our tests of r²SCAN, 11 of 136 crystals with a measured structure had an imaginary mode, and in 7 crystals whose lowest mode was at 20i to 73i cm⁻¹, VASP's lay within 9 cm⁻¹ of it."}, "notes": ["Its magnetic state has less symmetry than its space group, as has any distortion that comes with it, which can split modes, and where it makes two kinds of one named point, the softer is listed.", "The remaining notes are on the crystal's structure and ground state.", "r²SCAN's large moments can open a gap in a chalcogenide or pnictide of Fe, Co or Ni that is really a metal, as FeSe is, though a real gap may also be over twice as wide.", "r²SCAN can choose the wrong magnetic order, or give one to a crystal that really has none."], "caution": "Some of these results are doubtful; see the notes after them.", "structure": {"cell": {"a": 5.613}, "sites": [["Mn", "3c", 0, 0.5, 0.5], ["Fe", "1b", 0.5, 0.5, 0.5], ["S", "4e", 0.2606, 0.2606, 0.2606]], "relaxed_in": "r²SCAN", "starting_structure": "a calculated one from the Open Quantum Materials Database"}, "values": {"conductivity_W_per_m_K": null}, "ground_state": {"method": "r²SCAN", "program": "our DFT code", "energy_above_hull_meV_per_atom": 91, "magnetic_order": "ferrimagnetic"}, "notes_on_the_results": {"notes": ["No conductivity was calculated, since the Boltzmann equation needs every phonon to be real.", "There are imaginary modes at 3 of the 6 wavevectors that were calculated. The lowest calculated mode is 106i cm⁻¹ at X. It has 76% of its kinetic energy on Mn and 20% on S, and moves the atoms mostly across the wavevector. Mn moves furthest. So the crystal would distort at 0 K, unless zero-point motion prevents it. Heat can make such a structure stable, which harmonic phonons can't show.", "The remaining notes are on the crystal's structure and ground state.", "In its magnetic order, a distortion strains the crystal by up to 1.4% and shifts atoms by up to 0.02 Å, which is averaged out in the structure that is given."]}, "run_times": {"this_property": ["Our DFT code, r²SCAN single point (8 atoms, 288 k-points, spin-polarised): 28 s on 4 vCPUs (Intel Xeon).", "Our DFT code, r²SCAN single point, 37 runs (spin-polarised): from 19 s (8 atoms, 288 k-points) to 1.9 min (16 atoms, 144 k-points) on 16 vCPUs, summing to 38 min.", "Our DFT code, PBEsol+U single point, 5 runs (8 atoms, spin-polarised): from 6 s (36 k-points, light settings) to 18 s (200 k-points) on 4 vCPUs (Intel Xeon), summing to 48 s.", "Our DFT code, PBEsol+U search for the lowest filling of the orbitals, 2 runs (8 atoms, 3×3×3 k-mesh, spin-polarised, light settings): 7 to 16 s each on 4 vCPUs (Intel Xeon).", "Our DFT code, PBEsol+U relaxation (8 atoms, 48 k-points, spin-polarised, 6 steps): 18 s on 4 vCPUs (Intel Xeon).", "Our DFT code, PBEsol+U single point with band energies, 2 runs (8 atoms, 200 k-points, spin-polarised): 21 s (bands at 18 k-points) and 28 s (bands at 56 k-points) on 4 vCPUs (Intel Xeon).", "Our DFT code, PBEsol+U DFPT permittivity and Born charges with their ground state (8 atoms, 5×5×5 k-mesh, further k-points of its own for the field's response, spin-polarised): 67 s on 16 vCPUs (Intel Xeon).", "phonopy, phonon spectrum and thermal properties from given force constants (8 atoms): 1 s on 4 vCPUs (AMD EPYC).", "phonopy, phonon density of states from given force constants (8 atoms): 1 s on 4 vCPUs (AMD EPYC).", "Together these used 11 vCPU-hours."]}}